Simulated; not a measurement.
{"title": "HF breaking the Ge–O back bond of (*O)₃GeF, with H₂O as the proton's relay, on α-cristobalite SiO₂(101) with 4.9 single silanols per nm²", "sort": "cleavage of a back bond", "process": "chemical etching, by neutral molecules or atoms in a vacuum, with no ions, light or solvent", "equation": "(*O)₃GeF + HF(g) + H₂O(g) → (*O)₂GeF₂ + *OH + H₂O(g)", "notation": "A star marks an atom that is bound to the rest of the solid, a dot a dangling bond, and (g) one molecule or atom in the gas.", "surface": "α-cristobalite SiO₂(101) with 4.9 single silanols per nm². Ge took the place of the reacting Si atom. On the reacting Ge atom, F took the place of OH.", "molecules": ["HF, hydrogen fluoride", "H₂O, water"], "series": [{"series": "A molecule breaks one of a surface atom's bonds (the etchant: HF; the surface: α-cristobalite SiO₂(101) with 4.9 single silanols per nm²; the site: 1; the bond: to *O (a back bond); the atom's end groups: F; the atom's bonds to the solid: 3; the reacting element: Ge)", "what_changes": "the proton's relay", "here": "H₂O"}, {"series": "A molecule breaks one of a surface atom's bonds (the etchant: HF; the proton's relay: H₂O; the surface: α-cristobalite SiO₂(101) with 4.9 single silanols per nm²; the site: 1; the bond: to *O (a back bond); the atom's end groups: F; the atom's bonds to the solid: 3)", "what_changes": "the reacting element", "here": "Ge"}, {"series": "A molecule breaks one of a surface atom's bonds (the etchant: HF; the proton's relay: H₂O; the surface: α-cristobalite SiO₂(101) with 4.9 single silanols per nm²; the site: 1; the atom's end groups at first: F; the reacting element: Ge; the kind of bond: one to the solid; the earlier steps' gas: HF)", "what_changes": "the number of earlier steps on that atom", "here": "0, (*O)₃GeF, bond to *O (a back bond)"}], "method": {"slab": "The slab was cut from the bulk crystal, with two sheets of tetrahedra. Its lowest layers are held at the bulk's places, and their cut bonds are capped with H. Its top was annealed with the learned potential PET-MAD-S 1.6, and r²SCAN+rVV10 then chose among several forms. For this record DFT relaxed all but the 40 held atoms of the slab's 111 (GeSi₃₁H₁₅O₆₃F), in a periodic cell of 12.86 by 12.86 Å at 99° (1.63 nm²) that is 25 Å high. The cell's sides and the held atoms' places were set beforehand, with our DFT code, another plane-wave PAW code.", "dft": "Plane-wave PAW DFT in VASP 6.6.1, with a cutoff of 500 eV, the Γ point alone, Gaussian smearing of 0.01 eV and a dipole correction. Each gas is one molecule in a box, at the same cutoff. The PAW datasets are VASP's F_GW_new, Ge_d, H_GW, O_GW_new and Si, whose projectors are applied in real space on slabs. Structures were converged on r²SCAN+rVV10's own forces, to 0.03 eV/Å unless a doubt says otherwise, by our optimiser, in which a learned potential only chooses the next point. Each energy is then a single point from a fresh start, with its total moment held at a whole number. Where a closed shell on a slab had orbitals that polarise easily, or a narrow gap, a start with opposed moments was tried too, and a triplet if that won, if the gap was narrow or, in r²SCAN+rVV10, if one atom had filled and empty levels close together. A molecule with a small gap was tried at other total moments. Other methods began from r²SCAN+rVV10's moments, and on a slab kept an open shell's total. The lowest state is given, and that search can miss a lower one. The values in HSE06-D3(BJ), rev-vdW-DF2 and RPBE are such single points on r²SCAN+rVV10's structures, and not those methods' own minima or saddles. RPBE has no dispersion term, so can put a state that dispersion binds, as it does a large adsorbed molecule, far too high. Short launches in RPBE start each run, seed its spins, and print the charges of r²SCAN+rVV10's orbitals, which they then hold still. Their energies and forces, of which VASP can warn, aren't used. HSE06's exact exchange is on VASP's coarser grid (PRECFOCK = Fast), which by an estimate puts about 1% of such cases off by 0.02 to 0.05 eV, or over 10% of a small value.", "search": "Paths were searched with the potential PET-MAD (PET-MAD-S 1.6, learned from r²SCAN without spin), with D3(BJ) added. From 3 choices of reacting atoms it relaxed 230 poses with the bonds half made, tried to climb from 40 of them to saddles, and drove the bonds from 42 other starts, and found 11 paths, repeats included. 5 of the lowest paths were then tried in DFT. The record gives one that runs downhill from the gas if there is one, and otherwise the lowest, preferring those without side reactions. Each saddle has a negative curvature in DFT, and was followed down on both sides. A lower path, or another reaction altogether, may exist. Any barrier between the gas and the path's start wasn't searched for in DFT. Beside those counts, a second search from 40 new starts, with another learned potential, offered DFT two further paths. The lowest product was also sought by a second search, from new starts. Adsorbed forms were then sought again, by 234 relaxations on PET-MAD, this time also keeping those in which a proton passes to a base. DFT relaxed none of the new forms.", "clusters": "A value “on a cluster” is the slab's in HSE06-D3(BJ), plus the named method's less HSE06-D3(BJ)'s on H8F2GeO4Si, which is cut from each structure around the reacting atoms, with H on its 5 cut bonds. A gas is its own cluster. Those runs are PySCF's, all-electron and scalar-relativistic (X2C), with density fitting and no counterpoise correction. The functionals are in x2c-TZVPPall with added diffuse functions, and the VV10 and rVV10 terms are evaluated on densities that were converged without them. CCSD(T) is on restricted Hartree–Fock orbitals in x2c-TZVPPall, with a frozen core, and without the empty natural orbitals that MP2 and HSE06 hardly fill. MP2 adds those orbitals and the step to x2c-QZVPPall with diffuse functions, without extrapolating. Whatever the cluster leaves out, such as most of a molecule's binding by dispersion, stays the hybrid's. In six steps of deposition, ωB97M-V's values on a cluster lay a mean 0.07 eV (6%) from its values on the whole slab in our DFT code, mostly binding more, and 0.19 eV (25%) for one adsorption.", "zero_point_terms": "They are harmonic, from the vibrations of 11 atoms at and around the reacting bonds, with all the others held. DFT's are from central differences of 0.03 Å, which soften the turning of an X–H, so that a free H₂'s or HF's reads up to about 200i cm⁻¹. "}, "known_errors": ["Where 17 saddles from the same search were set against experiments, mostly for small molecules on silicon and metals, r²SCAN+rVV10's energy from the gas was off by 0.38 eV on average (70% of their mean size), and too low in 16. Against seven measured activation energies of eliminations from silanes, halodisilanes and germanes in the gas, r²SCAN+rVV10 with zero-point terms was off by 0.18 eV on average (8%), and missed our mark on the changes between like reactions (0.28 eV off, or about 100% of their mean size). On those molecules ωB97M-V (7%) and CCSD(T) (5%) met our marks. The highest step of one atom's removal didn't predict the measured activation energies of eight whole etches of Si and SiO₂, and missed our mark. Three of those, all by halogens or their atoms, had a stage for which no path to a stable product was found, and the other five were off by 0.8 eV on average (about 80%). These checks, and any counts of repeated searches, are from calculations in our DFT code, another code. The quickest 26 of 28 steps that were searched afresh in both codes had the same sort of outcome, though in one a search found only a part of the path. Their r²SCAN+rVV10 barriers and other energies differed by a mean 0.018 eV (under 2%), and by at most 0.05 eV but for two reaction energies (0.13 and 0.28 eV), whose searches probably found different products. The other 2 weren't compared.", "In a random 44 steps with a whole barrier, a harder search from another seed moved that by a mean 0.04 eV (3%), and lowered no highest saddle by over 0.05 eV, but in two it found only a barrier 0.3 or 0.5 eV (5 or 48%) higher. Of eight with a partial or stray path, it lowered one by 1.05 eV (75% of those barriers' mean). Of 11 with no barrier, it gave a saddle in one. ", "Energies are electronic ones, extrapolated to no smearing, with no zero-point, thermal or entropy terms and no spin–orbit coupling. They hold for this slab and coverage, and the slab's size wasn't varied for this case.", "A lower adsorbed form may still lie nearby. "], "doubts": ["Some of these results are doubtful; see the notes after them."], "reacting_bonds": {"mechanism_searched": "The reacting Ge atom gains F, and the O atom from which it parts gains H. The proton goes by way of H₂O, which takes it and gives up one of its own.", "site_and_mechanism": "by a relay", "bonds_to_form": ["Ge81–F112", "O114–H113", "O78–H115"], "bonds_to_break": ["F112–H113", "O114–H115", "Ge81–O78"]}, "outcome": "One saddle was found on the path. The step's largest rise is from the adsorbed complex to the products apart.", "values": [{"quantity": "barrier, for a later part of the step", "definition": "The energy of the saddle less that of the adsorbed complex. The path itself starts 0.72 eV above the latter, and no barrier between those two was calculated.", "eV": {"r²SCAN+rVV10": 0.91, "CCSD(T) on a cluster": 1.06, "HSE06-D3(BJ)": 1.08, "rev-vdW-DF2": 1.02, "RPBE": 1.25, "ωB97M-V on a cluster": 0.95}, "agreement": "The slab's 3 methods with dispersion span 0.17 eV, or 19% of r²SCAN+rVV10's value.", "zero_point_term_to_add_eV": {"r²SCAN+rVV10": 0.04}}, {"quantity": "saddle's energy from the gas, for a later part of the step", "definition": "The energy of the saddle less that of the reactants apart. It's negative where the saddle lies below the gas's level.", "eV": {"r²SCAN+rVV10": -0.51, "CCSD(T) on a cluster": -0.14, "HSE06-D3(BJ)": -0.24, "rev-vdW-DF2": -0.31, "RPBE": 0.47, "ωB97M-V on a cluster": -0.31}, "agreement": "The slab's 3 methods with dispersion agree on the sign, and span 0.27 eV, or 53% of r²SCAN+rVV10's value. RPBE, without dispersion, has the opposite sign to r²SCAN+rVV10.", "zero_point_term_to_add_eV": {"r²SCAN+rVV10": 0.23}}, {"quantity": "reverse barrier, for a part of the step", "definition": "The energy of the saddle less that of the path's end.", "eV": {"r²SCAN+rVV10": 0.11, "CCSD(T) on a cluster": 0.2, "HSE06-D3(BJ)": 0.16, "rev-vdW-DF2": 0.12, "RPBE": 0.23, "ωB97M-V on a cluster": 0.15}, "agreement": "The slab's 3 methods with dispersion span 0.05 eV, or 45% of r²SCAN+rVV10's value.", "zero_point_term_to_add_eV": {"r²SCAN+rVV10": 0.0}}, {"quantity": "largest rise", "definition": "Each method's own largest rise from one state to a later one, between the reactants and the products, among the states that it calculated. In r²SCAN+rVV10 it's from the adsorbed complex to the products apart.", "eV": null, "withheld_because": ["The surface after the step isn't the equation's product, since Ge81–O78 formed again as it relaxed."]}, {"quantity": "adsorption energy", "definition": "The energy of the adsorbed complex less that of the reactants apart. It's negative where the gas binds, before it reacts. Only places near the reacting sites were searched.", "eV": {"r²SCAN+rVV10": -1.42, "CCSD(T) on a cluster": -1.2, "HSE06-D3(BJ)": -1.32, "rev-vdW-DF2": -1.33, "RPBE": -0.78, "ωB97M-V on a cluster": -1.26}, "agreement": "The slab's 3 methods with dispersion agree on the sign, and span 0.10 eV, or 7% of r²SCAN+rVV10's value. RPBE, without dispersion, has the same sign as r²SCAN+rVV10.", "zero_point_term_to_add_eV": {"r²SCAN+rVV10": 0.19}}, {"quantity": "reaction energy", "definition": "The energy of the products apart less that of the reactants apart. It's negative where the step releases energy. The surface after was relaxed from this path's end, and may not be in its lowest form.", "eV": null, "withheld_because": ["The surface after the step isn't the equation's product, since Ge81–O78 formed again as it relaxed."]}, {"quantity": "reaction energy to the lowest product found", "definition": "The same equation's energy, to the lowest product of a separate search over sites and conformers, which a learned potential proposed and DFT relaxed. No path to that product was calculated. This case's series take this value. Its route or site: by a relay. In it O57 is bonded to H115 and Si53; Ge81 is bonded to F112, F111, O85 and O78; F112 is bonded to Ge81; H115 is bonded to O57.", "eV": {"r²SCAN+rVV10": -0.35, "HSE06-D3(BJ)": -0.19, "rev-vdW-DF2": -0.25, "RPBE": 0.05}, "agreement": "The slab's 3 methods with dispersion agree on the sign, and span 0.16 eV, or 46% of r²SCAN+rVV10's value. RPBE, without dispersion, has the opposite sign to r²SCAN+rVV10."}, {"quantity": "reaction energy before anything leaves", "definition": "The energy of the path's end less that of the reactants apart.", "eV": {"r²SCAN+rVV10": -0.63, "CCSD(T) on a cluster": -0.34, "HSE06-D3(BJ)": -0.4, "rev-vdW-DF2": -0.43, "RPBE": 0.24, "ωB97M-V on a cluster": -0.46}, "agreement": "The slab's 3 methods with dispersion agree on the sign, and span 0.23 eV, or 37% of r²SCAN+rVV10's value. RPBE, without dispersion, has the opposite sign to r²SCAN+rVV10.", "zero_point_term_to_add_eV": {"r²SCAN+rVV10": 0.23}}, {"quantity": "desorption energy of what leaves", "definition": "The energy of the products apart less that of the path's end. It includes the surface's relaxation afterwards, and no barrier to it was searched for.", "eV": null, "withheld_because": ["The surface after the step isn't the equation's product, since Ge81–O78 formed again as it relaxed."]}], "notes": ["No rate is given, since the barrier or the vibrations that were calculated don't support one."], "states": {"about": "All of these are r²SCAN+rVV10's, unless a key names another method. An atom's number is its place in the cell, and a bonded neighbour is any atom within about 1.3 times the sum of the covalent radii, which at a saddle can be a mere contact. Energies count from the surface before the step, with any arriving gas far away. An imaginary wavenumber is from DFT's curvature along a direction that the optimiser's model gave, so its size is roughly a lower limit. Stiff vibrations are the harmonic ones above 1300 cm⁻¹, of the atoms around the reacting bonds alone. A slab's gap and edges are those of the whole thin slab at its k-points, surface states and underside included, so they aren't the material's own. Where a molecule has no bound empty level, its LUMO is a state of its box. The dipole is the whole cell's, and is positive where its positive end is on top. Bader's charges are from VASP's smooth valence density, in basins that critic2 found, and in tests lay up to 0.23 e from those of our DFT code (about 6% of Si's, and 10% of H's). ", "in_order": [{"state": "the surface before the step", "is": "a minimum", "lengths_Å": {"Ge81–O78": 1.73}, "bonded_neighbours_Å": {"O78": "Si54 1.63, Ge81 1.73", "Ge81": "F111 1.71, O85 1.72, O57 1.73, O78 1.73"}, "bader_charges_e": {"O78": -1.45, "Ge81": 2.59}, "gap_eV": {"r²SCAN+rVV10": 6.29, "HSE06-D3(BJ)": 7.52}, "band_edges_from_the_vacuum_eV": {"r²SCAN+rVV10": {"highest_filled": -8.29, "lowest_empty": -2.0}, "HSE06-D3(BJ)": {"highest_filled": -9.23, "lowest_empty": -1.71}}, "dipole_e_Å": -0.13, "angles_deg": {"Ge81–O78–Si54": 132}}, {"state": "the first arriving gas", "is": "a molecule of HF", "lengths_Å": {"F112–H113": 0.92}, "stiff_vibrations_per_cm": [4055], "bonded_neighbours_Å": {"F112": "H113 0.92", "H113": "F112 0.92"}, "bader_charges_e": {"F112": -0.77, "H113": 0.77}, "homo_lumo_gap_eV": {"r²SCAN+rVV10": 9.72, "HSE06-D3(BJ)": 10.73}}, {"state": "the second arriving gas", "is": "a molecule of H₂O", "lengths_Å": {"O114–H115": 0.96}, "stiff_vibrations_per_cm": [1629, 3778, 3882], "bonded_neighbours_Å": {"O114": "H115 0.96, H116 0.96", "H115": "O114 0.96"}, "bader_charges_e": {"O114": -1.25, "H115": 0.62}, "homo_lumo_gap_eV": {"r²SCAN+rVV10": 7.19, "HSE06-D3(BJ)": 7.95}}, {"state": "the adsorbed complex", "is": "a minimum off the path, the lowest that was found with the gas whole, which may lie at another site", "energy_eV": -1.42, "lengths_Å": {"O114–H113": 1.36, "F112–H113": 1.03, "O114–H115": 0.97, "F112–H103": 1.64, "H116–O100": 1.76}, "stiff_vibrations_per_cm": [1359, 1655, 2190, 3427, 3692], "bonded_neighbours_Å": {"O100": "H104 0.97, Si76 1.64", "H103": "O99 0.98", "F112": "H113 1.03", "H113": "F112 1.03", "O114": "H115 0.97, H116 0.98", "H115": "O114 0.97", "H116": "O114 0.98"}, "bader_charges_e": {"O100": -1.49, "H103": 0.72, "F112": -0.81, "H113": 0.75, "O114": -1.28, "H115": 0.66, "H116": 0.68, "sum over the atoms from the gas": 0.0}, "gap_eV": {"r²SCAN+rVV10": 5.99, "HSE06-D3(BJ)": 7.27}, "dipole_e_Å": -0.25}, {"state": "the path's start", "is": "a minimum", "energy_eV": -0.7, "lengths_Å": {"Ge81–F112": 1.8, "O114–H113": 0.97, "O78–H115": 1.09, "F112–H113": 1.79, "O114–H115": 1.39, "Ge81–O78": 1.9}}, {"state": "the saddle", "is": "a saddle", "energy_eV": -0.51, "lengths_Å": {"Ge81–F112": 1.74, "O114–H113": 0.96, "O78–H115": 1.0, "F112–H113": 2.02, "O114–H115": 1.74, "Ge81–O78": 2.19}, "angles_deg": {"H113–F112–Ge81": 145, "O78–Ge81–F112": 77, "F112–H113–O114": 107, "H115–O114–H113": 102, "O114–H115–O78": 161, "Ge81–O78–H115": 97}, "stiff_vibrations_per_cm": [1327, 1566, 3123, 3314, 3815], "bonded_neighbours_Å": {"O78": "H115 1.00, Si54 1.67, Ge81 2.19", "Ge81": "O85 1.72, O57 1.76, O78 2.19, F112 1.74, F111 1.77", "F112": "Ge81 1.74", "H113": "O114 0.96", "O114": "H113 0.96, H116 0.99", "H115": "O78 1.00"}, "bader_charges_e": {"O78": -1.48, "Ge81": 2.63, "F112": -0.72, "H113": 0.66, "O114": -1.31, "H115": 0.7}, "gap_eV": {"r²SCAN+rVV10": 5.82, "HSE06-D3(BJ)": 7.09}, "dipole_e_Å": -0.04}, {"state": "the path's end", "is": "a minimum", "energy_eV": -0.63, "lengths_Å": {"Ge81–F112": 1.71, "O114–H113": 0.96, "O78–H115": 0.98, "F112–H113": 2.23, "O114–H115": 1.81, "Ge81–O78": 2.65}, "stiff_vibrations_per_cm": [1561, 3337, 3414, 3839], "bonded_neighbours_Å": {"O78": "H115 0.98, Si54 1.63", "Ge81": "O85 1.71, O57 1.73, F112 1.71, F111 1.74", "F112": "Ge81 1.71", "H113": "O114 0.96", "O114": "H113 0.96, H116 0.98", "H115": "O78 0.98"}, "bader_charges_e": {"O78": -1.5, "Ge81": 2.62, "F112": -0.71, "H113": 0.66, "O114": -1.31, "H115": 0.69}, "gap_eV": {"r²SCAN+rVV10": 5.92, "HSE06-D3(BJ)": 7.18}, "dipole_e_Å": 0.1}, {"state": "the surface after the step", "is": "a minimum", "lengths_Å": {"Ge81–F112": 1.74, "O78–H115": 0.97, "Ge81–O78": 2.14}, "stiff_vibrations_per_cm": [3650], "bonded_neighbours_Å": {"O78": "H115 0.97, Si54 1.67, Ge81 2.14", "Ge81": "F111 1.74, F112 1.74, O57 1.75, O85 1.75, O78 2.14", "F112": "Ge81 1.74", "H115": "O78 0.97"}, "bader_charges_e": {"O78": -1.46, "Ge81": 2.64, "F112": -0.72, "H115": 0.69}, "gap_eV": {"r²SCAN+rVV10": 6.1, "HSE06-D3(BJ)": 7.36}, "band_edges_from_the_vacuum_eV": {"r²SCAN+rVV10": {"highest_filled": -8.4, "lowest_empty": -2.29}, "HSE06-D3(BJ)": {"highest_filled": -9.31, "lowest_empty": -1.95}}, "dipole_e_Å": -0.28}, {"state": "the leaving gas", "is": "a molecule of H₂O", "lengths_Å": {"O114–H113": 0.96}, "stiff_vibrations_per_cm": [1637, 3783, 3886], "bonded_neighbours_Å": {"H113": "O114 0.96", "O114": "H116 0.96, H113 0.96"}, "bader_charges_e": {"H113": 0.62, "O114": -1.24}, "homo_lumo_gap_eV": {"r²SCAN+rVV10": 7.2, "HSE06-D3(BJ)": 7.96}}]}, "structures": {"about": "Positions in Å of the reacting groups and the atoms that hold them, with the vacuum along +z. The minima and saddles are r²SCAN+rVV10's. The slab is periodic in its plane, so two bonded atoms may be printed a cell apart.", "the path's start": "Si54 4.58 0.32 11.35; O57 7.34 -1.47 11.60; O78 5.71 0.31 12.60; Ge81 7.34 -0.52 13.13; O85 8.76 0.45 12.88; F111 7.16 -2.01 14.08; F112 7.08 0.33 14.69; H113 5.41 0.50 15.32; O114 4.59 0.38 14.80; H115 5.19 0.43 13.55; H116 3.99 1.17 14.86", "the saddle": "Si54 4.75 0.29 11.38; O57 7.39 -1.77 11.90; O78 5.98 0.36 12.52; Ge81 7.71 -0.74 13.29; O85 8.79 0.55 12.97; F111 8.55 -1.94 14.27; F112 6.86 -0.30 14.74; H113 5.10 0.33 15.50; O114 4.47 0.38 14.77; H115 5.54 0.54 13.40; H116 3.87 1.16 14.88", "the path's end": "Si54 4.74 0.33 11.36; O57 7.50 -1.91 12.05; O78 5.97 0.47 12.43; Ge81 8.01 -0.92 13.38; O85 8.72 0.59 12.99; F111 9.18 -1.68 14.42; F112 6.79 -0.87 14.58; H113 5.21 0.31 15.61; O114 4.63 0.39 14.84; H115 5.63 0.55 13.34; H116 4.01 1.14 14.95"}, "notes_on_the_results": {"doubts": ["The path's start lies 0.72 eV above the adsorbed complex. No path up to it was converged, so a higher saddle may lie there.", "At the path's start F112–H113 and O114–H115 parted already. No saddle was located for that, and one may lie higher.", "Another proposed path, which might be lower, came to nothing in DFT. The path has a hump, beyond which no minimum was found.", "One of the potential's lowest adsorbed complexes reacted as DFT relaxed it, by this step or another, so there may be a way with no barrier."]}, "run_times": ["search for the lowest product with the learned potential PET-MAD and D3(BJ), 2 runs (113 to 116 atoms): 490 to 636 s each on 16 vCPUs (AMD EPYC).", "search for the step's paths with the learned potential PET-MAD and D3(BJ) (116 atoms): 9,261 s on 16 vCPUs (AMD EPYC).", "starts for a second search with the learned potential PET-MAD and D3(BJ) (116 atoms): 227 s on 8 vCPUs (Intel Xeon).", "searches for saddles and their ends with a learned potential, and not DFT (116 atoms): 279 s on one shared H100.", "single points on a second search's paths with the learned potential PET-MAD and D3(BJ) (116 atoms): 182 s on 4 vCPUs (AMD EPYC).", "first guesses at the step's saddles with the learned potential PET-MAD and D3(BJ) (113 atoms): 399 s on 16 vCPUs (AMD EPYC).", "relaxations with a learned potential, and not DFT (113 atoms): 46 s on one shared H100.", "checks of the proposed structures with the learned potential PET-MAD and D3(BJ) (113 atoms): 28 s on 8 vCPUs (AMD EPYC).", "search for adsorbed complexes with the learned potential PET-MAD and D3(BJ), 2 runs (116 atoms): 738 to 764 s each on 16 vCPUs (Intel Xeon).", "single points of a molecule or a capped cluster in HSE06-D3(BJ), ωB97M-V, r²SCAN+rVV10, in a triple-zeta basis, in PySCF, 8 runs (2 to 16 atoms): 10 to 139 s each on 8 vCPUs (AMD EPYC, Intel Xeon).", "CCSD(T) of a molecule or a capped cluster in a triple-zeta basis, with MP2 in a quadruple-zeta one, in PySCF, 5 runs (11 to 16 atoms): 149 to 836 s each on 16 vCPUs (AMD EPYC, Intel Xeon).", "CCSD(T) of a molecule or a capped cluster in a triple-zeta basis, with MP2 in a quadruple-zeta one, in PySCF, 3 runs (2 to 3 atoms): 6 to 10 s each on 8 vCPUs (AMD EPYC, Intel Xeon)."]}